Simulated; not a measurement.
{"formula": "ScPt2Sn", "space_group": "Pmmn", "property": "orbital make-up of the electronic states", "method": {"name": "r²SCAN, with Löwdin's projections of the states", "program": "our DFT code", "known_error": "In our tests on 61 crystals, our DFT code and VASP agreed within 0.05 eV on a centre and 1 point on a share nine times in ten, but another choice of orbitals often changes a share by 10 to 60% of itself, and typically moves a centre by 0.1 eV, or by 0.3 for an early metal's d and 0.7 for a metal's p."}, "notes": ["Our DFT code projects the states on free atoms' orbitals, made orthogonal by Löwdin's method, and our own script averages over energy, so counts and shares are approximate.", "A shell's centre is the mean energy of the middle 80% of its filled states, over all its element's atoms, and its marks are the means around their 10% and 90% points. Its count includes its share of the bonds, so a formally empty shell has one too.", "Energies are from the Fermi level, and states are counted down to −12 eV, or −17 for Sc 3d, Sn 5s and Sn 5p. A shell may have gaps between its marks, so its centre is a mean and needn't be a level. Weight in a distant band can pull a mark far out, and the centre too.", "Densities of states are of both spins, and are converged to about 5%, except beside narrow peaks and in dips. Those at the Fermi level are averaged over about 0.1 eV, so beside a steep edge they take in its tail.", "The rest of the states lies in shells that aren't named, such as most elements' outer s, or in no orbital, as between the atoms. Most metals' empty p shells aren't projected on, so their neighbours' counts and shares take in part of that weight.", "The d shell of Sc is wide enough to take in part of the neighbours' states, so its weight in the filled states and at the Fermi level can be too high.", "These states are calculated without spin–orbit coupling, which would split Pt 5d and Sn 5p."], "caution": "The crystal's structure or ground state is in some doubt; see the notes after the results.", "values": {"filled_shells": {"Sc 3d": {"electrons_per_atom": 1.9, "centre_eV": -2.98, "lower_mark_eV": -6.4, "upper_mark_eV": -0.4}, "Pt 5d": {"electrons_per_atom": 9.0, "centre_eV": -3.71, "lower_mark_eV": -5.5, "upper_mark_eV": -2.0}, "Sn 5s": {"electrons_per_atom": 1.4, "centre_eV": -8.44, "lower_mark_eV": -10.1, "upper_mark_eV": -2.2}, "Sn 5p": {"electrons_per_atom": 2.9, "centre_eV": -4.17, "lower_mark_eV": -6.7, "upper_mark_eV": -0.8}}, "states_at_the_fermi_level_per_eV_per_atom": 0.5, "mean_states_per_eV_per_atom_in_ranges_from_the_fermi_level": {"−1.5 to 0 eV": 0.41, "−0.3 to 0 eV": 0.44, "0 to 0.3 eV": 0.55, "0 to 1.5 eV": 0.42}, "shares_at_the_fermi_level_percent": {"Pt 5d": 33, "Sc 3d": 31, "Sn 5p": 22, "Sn 5s": 3, "the rest": 11}, "states_at_the_fermi_level_per_eV_per_atom_of_its_element": {"Sc 3d": 0.61, "Pt 5d": 0.33, "Sn 5s": 0.057, "Sn 5p": 0.45}}, "structure": {"origin_choice": 2, "cell": {"a": 4.861, "b": 5.844, "c": 4.939}, "sites": [["Sc", "2a", 0.25, 0.25, 0.2075], ["Pt", "4e", 0.25, 0.0007, 0.6976], ["Sn", "2b", 0.25, 0.75, 0.2071]], "relaxed_in": "r²SCAN", "starting_structure": "a calculated one from the Alexandria database"}, "ground_state": {"method": "r²SCAN", "program": "our DFT code", "energy_above_hull_meV_per_atom": 74, "magnetic_order": "none"}, "notes_on_the_results": {"notes": ["Within 1.5 eV of the Fermi level the density of states, per eV and atom and averaged over about 0.1 eV, is highest (0.57) at +0.25 eV. Within 1.5 eV of the Fermi level it is lowest (0.21) at +0.65 eV.", "The remaining notes are on the crystal's structure and ground state.", "Another structure of this formula, one built by analogy with a form of YPt₂Sn, in space group P6_3/mmc, lies 59 meV per atom below the crystal."]}, "run_times": {"this_property": ["Our DFT code, r²SCAN single point with density of states (8 atoms, 294 k-points, 2,002-point k-mesh for the density of states): 44 s on 16 vCPUs (Intel Xeon)."]}}